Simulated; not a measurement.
{"formula": "MgTe", "space_group": "P6_3mc", "property": "point defect", "of": {"defect": "Te vacancy"}, "method": {"name": "DD-RSH-CAM supercell at one k-point, with the atoms held where r²SCAN+rVV10 left them after a search in PBEsol, and corrected for its size", "program": "VASP 6.6.1, with our DFT code for the band gap and the permittivities, and pydefect 0.10.1 for the correction", "known_error": "Seven anion vacancies' levels were 0.2 eV from measured ones on average."}, "notes": ["Charges from +2 to −4 were calculated, in a supercell of 48 atoms whose images lie 11.8 Å apart. There, at one mean-value k-point, away from Γ, VASP relaxed 20 defect structures with PBEsol, and then, with r²SCAN+rVV10, the best at each charge that the defect held. A relaxation stops, often at its first step in the second functional, once it is predicted to gain under 4 meV more in the first or 8 meV in the second, and that gain is counted. One that runs out of steps may have up to 50 meV left. The size correction (after Kumagai and Oba) uses a static permittivity of 7.1 to 7.5 by axis.", "VASP then ran DD-RSH-CAM on six of the defect's structures and on the perfect cell, with the atoms held. Those are the states that were stable in r²SCAN or might become so, and the hybrid hasn't tested any other charge. The valence-band top is the perfect cell's highest level, moved by r²SCAN's step from its k-point to the true top, and the gap of 4.1 eV is DD-RSH-CAM's by our DFT code. These values leave out spin–orbit coupling, which narrows the ground state's gap by 0.26 eV. DD-RSH-CAM's share of exact exchange falls from 100% at short range to 20% at long range, which is the inverse of the crystal's electronic permittivity, and is half way between at 0.4 Å.", "Only the nearest neighbours are listed, so longer bonds may be left out.", "The remaining notes are on the crystal's structure and ground state.", "The gap in r²SCAN+rVV10 is typically 20 to 30% too narrow, by our tests.", "With spin–orbit coupling a gap in r²SCAN+rVV10 is usually too narrow, so it needn't be nearer the real one than the gap without."], "structure": {"cell": {"a": 4.559, "c": 7.426}, "sites": [["Mg", "2b", "1/3", "2/3", 0], ["Te", "2b", "1/3", "2/3", 0.3762]], "relaxed_in": "r²SCAN+rVV10", "starting_structure": "a measured one from the Crystallography Open Database"}, "values": {"host_band_gap_eV": 4.08, "stable_charges": [2, 0, -1, -2], "transition_levels": [{"charges": "+2/0", "above_valence_band_eV": 2.22, "below_conduction_band_eV": 1.86}, {"charges": "0/-1", "above_valence_band_eV": 3.32, "below_conduction_band_eV": 0.75}, {"charges": "-1/-2", "above_valence_band_eV": 3.7, "below_conduction_band_eV": 0.38}]}, "ground_state": {"method": "r²SCAN+rVV10", "program": "our DFT code", "energy_above_hull_meV_per_atom": 0, "magnetic_order": "none"}, "notes_on_the_results": {"notes": ["As the Fermi level rises through the gap, the defect's charge goes from +2 to 0, then −1, then −2. (+2/0) lies 2.22 eV above the valence-band top and 1.86 eV below the conduction-band bottom. It takes more than one electron at once (negative U), and there the charge +1 lies 0.19 eV higher. (0/−1) lies 3.32 eV above the valence-band top and 0.75 eV below the conduction-band bottom. (−1/−2) lies 3.70 eV above the valence-band top and 0.38 eV below the conduction-band bottom.", "Counting from the valence-band top, the study from r²SCAN+rVV10's energies, in HSE06's gap of 3.4 eV, has (+2/0) at 1.68 eV; (0/−1) at 2.83 eV. That puts (+2/0) 1.69 eV and (0/−1) 0.54 eV below HSE06's conduction-band bottom.", "At a charge of +2, one Mg atom nearby moves 1.4 Å away from the site, and then has 4 Te at 2.74 to 3.12 Å, while 2 other Mg atoms move 0.7 Å away from the site. At a charge of 0, one Mg atom nearby moves 1.3 Å away from the site, and then has 4 Te at 2.74 to 3.11 Å, while one other Mg atom moves 0.7 Å towards the site. At a charge of −1, with one unpaired electron and 58% of the atoms' spin on four Mg and one Te, its 4 nearest Mg (at first 2.79 Å away) move by 0.5 to 0.7 Å inwards. At a charge of −2, its 4 nearest Mg (at first 2.79 Å away) move by 0.5 to 0.7 Å inwards."]}, "run_times": {"this_property": ["Our DFT code, r²SCAN DFPT permittivity and Born charges with their ground state (4 atoms, 75 k-points, 600-point k-mesh for the field's response in a reduced basis): 2.5 min on 4 vCPUs (Intel Xeon).", "Our DFT code, RPA@r²SCAN dielectric matrix at one q-point with its ground state (4 atoms, 2×2×2 k-mesh, 1,200 empty bands, 150 eV screening cutoff): 8 s on 16 vCPUs (AMD EPYC).", "Our DFT code, DD-RSH-CAM single point (4 atoms, 48 k-points): 7 s on 16 vCPUs (AMD EPYC).", "Our DFT code, DD-RSH-CAM's screened stand-in single point with band energies (4 atoms, 48 k-points, bands at 3 k-points): 31 s on 16 vCPUs (Intel Xeon).", "Our DFT code, r²SCAN single point, 2 runs (4 atoms): 2 s (75 k-points) and 3 s (320 k-points) on 4 vCPUs (AMD EPYC).", "Our DFT code, r²SCAN single point with band energies, 3 runs (4 atoms): from 2 s (75 k-points, bands at 3 k-points) to 5 s (75 k-points, bands at 60 k-points) on 4 vCPUs (AMD EPYC), summing to 10 s.", "Our DFT code, HSE06 single point with band energies (4 atoms, 48 k-points, bands at 3 k-points): 14 s on 16 vCPUs (Intel Xeon).", "Our DFT code, r²SCAN DFPT Γ-point phonons, permittivity and Born charges with their ground state (4 atoms, 75 k-points, 600-point k-mesh for the field's response in a reduced basis): 68 s on 4 vCPUs (AMD EPYC).", "pydefect, finite-size charge corrections, 27 runs: 2 to 3 s each on 4 vCPUs, summing to 56 s.", "Its runs, timed or not, include those on the perfect crystal, and the semilocal search for the defect's structures."]}}